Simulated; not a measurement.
{"material": "amorphous AlLuO₃ on Si", "family": "amorphous insulators on silicon, germanium and other cubic channels", "design": {"channel": "Si", "host": "Al", "guest": "Lu", "share": 0.5, "nitrogen": 0}, "what": "one cell of amorphous AlLuO₃", "formula": "Al22Lu22O66", "method": "Quenched from the melt with the learned potential PET-MAD, which also gave the vibrations, and relaxed with its cell in r²SCAN (our DFT code). The gap with vibrations is from one snapshot, so its difference from the gap at rest is noisy. A gap is at Γ. It passes over one filled level for every 20 anions, and up to as many empty ones that are spread over fewer than ten atoms. The optical permittivity is from r²SCAN in VASP.", "check_against_measurements": {"summary": "This method failed its check, against internal photoemission from one group on 12 channels and photoemission from seven groups on silicon. Between channels, a change in the insulator's conduction edge over the channel's valence edge was 0.68 eV off (root mean square), where 0.5 was allowed and predicting no change gives 0.70. A change of insulator was 0.69 eV off for electrons, against 0.64, and 0.87 for holes, against 0.92. Without silica, both were about twice as far off as predicting no change. Against internal photoemission, the conduction edges of insulators other than silica lay 0.5 eV too low on silicon, on average, and 0.5 eV too high on germanium. Barriers for holes were 0.7 eV too high on average, and Al₂O₃'s and HfO₂'s on silicon 0.9 to 2.3 eV too high. Nine of the alloy channels weren't compared, SiGe among them. The channel's gap, which the barrier for electrons subtracts, is unchecked, as are the density, the permittivity and the bonds.", "properties": {}}, "caveats": ["By our own rule, a cell is partly crystallised if its cations' strongest Bragg peak is over half a perfect crystal's. Glassy ones have 0.15 to 0.4 of it, and some lie between.", "The hybrid's gaps of these glasses can miss those of real films by about 2 eV either way. Silica's is 9.9 eV against a measured 8.9 (Afanas'ev and Stesmans, 2000)."], "quench_ps": 14.1, "partly_crystallised": false, "density_g_cm3": 6.334, "optical_permittivity_zz": 3.109, "gap_ev": {"r2scan": 3.966, "hse06": 5.077, "dielectric_dependent_pbe0": 6.5, "dielectric_dependent_pbe0_with_vibrations": 6.268}, "cations": {"Al": {"anions_around": 4.318, "median_bond_angstrom": 1.789}, "Lu": {"anions_around": 6.409, "median_bond_angstrom": 2.256}}, "largest_force_left_ev_angstrom": 0.022, "structure_from_learned_potential": {"lattice_angstrom": [[11.299, 0.0, 0.0], [0.0, 11.299, 0.0], [0.0, 0.0, 11.299]], "sites_fractional": [["O", 0.1518, 0.5846, 0.6021], ["Al", 0.029, 0.0008, 0.2451], ["O", 0.5846, 0.9325, 0.0433], ["O", 0.3415, 0.9338, 0.611], ["Al", 0.1931, 0.1829, 0.1724], ["O", 0.5944, 0.6502, 0.7336], ["Al", 0.8448, 0.6868, 0.0219], ["O", 0.0362, 0.4493, 0.7375], ["O", 0.3765, 0.2673, 0.4968], ["Lu", 0.6156, 0.5487, 0.9152], ["O", 0.6256, 0.9139, 0.7946], ["Lu", 0.6834, 0.5895, 0.5427], ["O", 0.56, 0.4185, 0.0566], ["Lu", 0.107, 0.4605, 0.0646], ["O", 0.8479, 0.6406, 0.4268], ["O", 0.4554, 0.231, 0.9971], ["O", 0.4751, 0.8289, 0.4403], ["Lu", 0.3325, 0.583, 0.9667], ["Al", 0.6991, 0.9523, 0.9299], ["O", 0.0617, 0.6744, 0.3729], ["O", 0.3508, 0.0159, 0.332], ["Al", 0.2808, 0.9475, 0.2023], ["Al", 0.1845, 0.5109, 0.7436], ["O", 0.2227, 0.6447, 0.8187], ["Lu", 0.6559, 0.2567, 0.9671], ["O", 0.7553, 0.4126, 0.2742], ["O", 0.4975, 0.6761, 0.9963], ["O", 0.4926, 0.2323, 0.7216], ["Al", 0.4985, 0.3036, 0.5837], ["Lu", 0.7593, 0.7803, 0.7582], ["O", 0.2578, 0.4555, 0.4045], ["O", 0.2194, 0.1749, 0.7935], ["Lu", 0.513, 0.8307, 0.6344], ["O", 0.9403, 0.7655, 0.6505], ["O", 0.7788, 0.8282, 0.9878], ["Lu", 0.841, 0.8425, 0.4775], ["O", 0.1117, 0.8568, 0.8388], ["Lu", 0.7339, 0.3194, 0.6633], ["O", 0.106, 0.1258, 0.2908], ["Al", 0.5127, 0.7986, 0.0869], ["O", 0.8363, 0.0139, 0.5687], ["Al", 0.2439, 0.3487, 0.5209], ["Lu", 0.7676, 0.8995, 0.1729], ["O", 0.6189, 0.1666, 0.2815], ["O", 0.5909, 0.7476, 0.2094], ["O", 0.9195, 0.0176, 0.1422], ["O", 0.1831, 0.6572, 0.0461], ["Lu", 0.4236, 0.0404, 0.0084], ["Al", 0.8488, 0.0898, 0.7257], ["O", 0.4042, 0.6577, 0.6055], ["O", 0.3121, 0.4597, 0.1256], ["O", 0.3804, 0.8701, 0.1175], ["O", 0.8202, 0.4959, 0.64], ["Al", 0.4738, 0.5551, 0.6957], ["Lu", 0.6203, 0.5242, 0.2173], ["O", 0.8773, 0.7371, 0.1821], ["O", 0.2515, 0.0578, 0.0948], ["O", 0.3781, 0.636, 0.3044], ["O", 0.6282, 0.2528, 0.5157], ["O", 0.333, 0.243, 0.2027], ["O", 0.0672, 0.0141, 0.6567], ["O", 0.9805, 0.6454, 0.9432], ["Lu", 0.0642, 0.2564, 0.7247], ["Al", 0.1193, 0.7158, 0.9152], ["O", 0.4775, 0.3948, 0.2698], ["O", 0.139, 0.8874, 0.2209], ["Al", 0.8485, 0.431, 0.1344], ["Lu", 0.4448, 0.1937, 0.3399], ["Al", 0.9335, 0.6326, 0.2885], ["O", 0.5934, 0.6002, 0.3871], ["O", 0.7404, 0.0898, 0.9852], ["O", 0.7768, 0.6366, 0.8735], ["O", 0.9945, 0.9298, 0.3852], ["O", 0.7598, 0.5553, 0.0789], ["O", 0.2798, 0.4021, 0.668], ["Al", 0.4293, 0.3437, 0.1172], ["Lu", 0.8885, 0.49, 0.8451], ["Al", 0.7489, 0.2546, 0.2712], ["Lu", 0.6914, 0.0779, 0.4575], ["O", 0.5597, 0.0175, 0.5856], ["O", 0.1166, 0.2626, 0.5361], ["O", 0.5535, 0.4483, 0.6114], ["Lu", 0.9739, 0.5905, 0.5714], ["O", 0.9705, 0.5051, 0.2061], ["O", 0.4457, 0.4873, 0.833], ["O", 0.6947, 0.7761, 0.5775], ["O", 0.2323, 0.8239, 0.4357], ["O", 0.7186, 0.3885, 0.8476], ["Al", 0.3474, 0.4852, 0.2808], ["Al", 0.5088, 0.7194, 0.3397], ["Al", 0.105, 0.8197, 0.3566], ["Lu", 0.9327, 0.1774, 0.0248], ["O", 0.8927, 0.2218, 0.6303], ["O", 0.7332, 0.9228, 0.3523], ["O", 0.2153, 0.4304, 0.8985], ["O", 0.9347, 0.3982, 0.9998], ["O", 0.941, 0.168, 0.8408], ["O", 0.6998, 0.1453, 0.757], ["Al", 0.5537, 0.0783, 0.7298], ["Al", 0.0008, 0.8927, 0.7323], ["O", 0.7899, 0.2748, 0.1149], ["O", 0.4261, 0.0289, 0.8273], ["Al", 0.3504, 0.9208, 0.4576], ["Lu", 0.3484, 0.3031, 0.8298], ["Lu", 0.2716, 0.6417, 0.4777], ["Lu", 0.2392, 0.9957, 0.7508], ["O", 0.8437, 0.1807, 0.3695], ["Lu", 0.9873, 0.1275, 0.4809], ["O", 0.0989, 0.2658, 0.087], ["O", 0.8649, 0.9432, 0.7929]]}, "structure_after_r2scan": {"lattice_angstrom": [[11.57, -0.093, 0.246], [-0.093, 11.059, 0.082], [0.246, 0.082, 11.273]], "sites_fractional": [["O", 0.1511, 0.5953, 0.6021], ["Al", 0.0363, 0.9953, 0.2483], ["O", 0.5715, 0.9466, 0.0228], ["O", 0.3371, 0.9383, 0.6033], ["Al", 0.1933, 0.1821, 0.1735], ["O", 0.5983, 0.6459, 0.7366], ["Al", 0.8405, 0.6903, 0.0214], ["O", 0.0381, 0.449, 0.738], ["O", 0.3878, 0.2633, 0.4985], ["Lu", 0.6168, 0.5462, 0.9154], ["O", 0.6254, 0.915, 0.7905], ["Lu", 0.6857, 0.5881, 0.5344], ["O", 0.5675, 0.4091, 0.0583], ["Lu", 0.1025, 0.4608, 0.0619], ["O", 0.8427, 0.6427, 0.4242], ["O", 0.4529, 0.2292, 0.9903], ["O", 0.4701, 0.8274, 0.4412], ["Lu", 0.3299, 0.5924, 0.9646], ["Al", 0.7028, 0.9552, 0.9229], ["O", 0.0506, 0.6675, 0.3739], ["O", 0.3482, 0.0104, 0.3246], ["Al", 0.2795, 0.9396, 0.1994], ["Al", 0.183, 0.516, 0.7425], ["O", 0.2204, 0.6522, 0.8183], ["Lu", 0.661, 0.2467, 0.9734], ["O", 0.7511, 0.4176, 0.2788], ["O", 0.4992, 0.674, 0.9982], ["O", 0.4938, 0.2299, 0.7234], ["Al", 0.5084, 0.2988, 0.5824], ["Lu", 0.7523, 0.7767, 0.7489], ["O", 0.2652, 0.4536, 0.407], ["O", 0.2175, 0.1741, 0.7948], ["Lu", 0.5094, 0.8353, 0.6351], ["O", 0.9345, 0.7678, 0.6476], ["O", 0.7634, 0.826, 0.9937], ["Lu", 0.8396, 0.8435, 0.4731], ["O", 0.1008, 0.8594, 0.8372], ["Lu", 0.7394, 0.3221, 0.6683], ["O", 0.1078, 0.1241, 0.2968], ["Al", 0.5156, 0.805, 0.0799], ["O", 0.833, 0.0148, 0.5732], ["Al", 0.2541, 0.3426, 0.5233], ["Lu", 0.7736, 0.9159, 0.1659], ["O", 0.6203, 0.1677, 0.2919], ["O", 0.5922, 0.7627, 0.2031], ["O", 0.9351, 0.0174, 0.1453], ["O", 0.1753, 0.6562, 0.0455], ["Lu", 0.411, 0.0367, 0.9967], ["Al", 0.847, 0.091, 0.7288], ["O", 0.4057, 0.6605, 0.6217], ["O", 0.3191, 0.4632, 0.121], ["O", 0.3782, 0.8648, 0.1108], ["O", 0.822, 0.4997, 0.6393], ["Al", 0.479, 0.5536, 0.7008], ["Lu", 0.6189, 0.5224, 0.2164], ["O", 0.8758, 0.7413, 0.1777], ["O", 0.2453, 0.0535, 0.0952], ["O", 0.3854, 0.6381, 0.302], ["O", 0.6439, 0.2581, 0.5229], ["O", 0.3319, 0.2405, 0.1999], ["O", 0.0605, 0.02, 0.6577], ["O", 0.976, 0.6471, 0.9434], ["Lu", 0.0657, 0.2522, 0.7251], ["Al", 0.1137, 0.7174, 0.9164], ["O", 0.4738, 0.3921, 0.2663], ["O", 0.1407, 0.8783, 0.2254], ["Al", 0.8467, 0.4322, 0.1346], ["Lu", 0.4433, 0.1913, 0.3338], ["Al", 0.928, 0.6354, 0.2843], ["O", 0.5926, 0.605, 0.3842], ["O", 0.7546, 0.0784, 0.0053], ["O", 0.7778, 0.6384, 0.8717], ["O", 0.0003, 0.9264, 0.3927], ["O", 0.7597, 0.5539, 0.0778], ["O", 0.2808, 0.4074, 0.6658], ["Al", 0.4297, 0.343, 0.1113], ["Lu", 0.8898, 0.491, 0.8456], ["Al", 0.7497, 0.2573, 0.2787], ["Lu", 0.6942, 0.0782, 0.4608], ["O", 0.5603, 0.0223, 0.5876], ["O", 0.1258, 0.2571, 0.5371], ["O", 0.5517, 0.4497, 0.6087], ["Lu", 0.9778, 0.5932, 0.5636], ["O", 0.9646, 0.505, 0.2041], ["O", 0.4456, 0.4848, 0.8393], ["O", 0.6877, 0.778, 0.5711], ["O", 0.2319, 0.8131, 0.4369], ["O", 0.7233, 0.3848, 0.854], ["Al", 0.3492, 0.4867, 0.2766], ["Al", 0.5123, 0.7252, 0.3344], ["Al", 0.1065, 0.8114, 0.3645], ["Lu", 0.9352, 0.179, 0.0281], ["O", 0.8946, 0.2256, 0.6337], ["O", 0.7414, 0.9282, 0.3494], ["O", 0.2134, 0.4337, 0.8961], ["O", 0.9369, 0.3956, 0.0], ["O", 0.9374, 0.1664, 0.8431], ["O", 0.6972, 0.1423, 0.7755], ["Al", 0.5535, 0.0748, 0.7346], ["Al", 0.9926, 0.8933, 0.7338], ["O", 0.7906, 0.2742, 0.121], ["O", 0.4173, 0.0143, 0.8161], ["Al", 0.3458, 0.9164, 0.4529], ["Lu", 0.3464, 0.3049, 0.829], ["Lu", 0.2895, 0.6374, 0.488], ["Lu", 0.232, 0.9933, 0.7446], ["O", 0.8461, 0.185, 0.371], ["Lu", 0.9886, 0.1302, 0.4796], ["O", 0.1009, 0.2653, 0.091], ["O", 0.8565, 0.9415, 0.7984]]}, "run_times": ["r²SCAN and HSE06 on the channel's crystal in our DFT code (8 atoms): 26 s on 16 vCPUs (Intel Xeon).", "melt, quench and vibrations of the glass with PET-MAD, 6 runs (110 atoms): 2,992 to 3,443 s each on 4 vCPUs (AMD EPYC).", "r²SCAN relaxation of the glass in our DFT code, 6 runs (110 atoms): 153 to 963 s each on 16 vCPUs (AMD EPYC, Intel Xeon).", "levels of the glass in our DFT code, once with HSE06 and twice with dielectric-dependent PBE0, 6 runs (110 atoms): 305 to 1,086 s each on 16 vCPUs (AMD EPYC, Intel Xeon).", "melt and quench of the insulator on the channel with PET-MAD, 10 runs (224 atoms): 840 to 2,180 s each on 16 vCPUs (AMD EPYC, Intel Xeon).", "r²SCAN relaxation of the stack in our DFT code, 10 runs (224 atoms): 108 to 184 s each on 16 vCPUs (AMD EPYC, Intel Xeon)."]}